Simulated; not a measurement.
{"formula": "CaGa2Al4", "space_group": "P4_2/mnm", "property": "electric field gradients and quadrupole couplings", "method": {"name": "r²SCAN", "program": "dft", "known_error": "In our tests on 74 crystals, 83 quadrupole couplings of various elements lay typically 10% from the measured ones, and within 25% four times in five, though small ones can be far off."}, "notes": ["The gradients are for atoms at rest. Vzz is the tensor's principal value of largest size. A coupling is the size of eQVzz/h, for the isotope's tabulated quadrupole moment Q (Stone, IAEA, INDC(NDS)-0833, 2021)."], "caution": "Some of these results are doubtful; see the notes after them.", "structure": {"cell": {"a": 8.035, "c": 4.068}, "sites": [["Ca", "2a", 0, 0, 0], ["Ga", "4f", 0.2881, 0.2881, 0], ["Al", "8i", 0.1599, 0.5821, 0]], "relaxed_in": "r²SCAN", "starting_structure": "a calculated one from the Alexandria database"}, "values": {"sites": {"Ca": {"Vzz_1e21_V_per_m2": 0.42, "asymmetry": 0.06, "isotope": "43Ca", "quadrupole_coupling_size_MHz": 0.419, "highest_NQR_line_MHz": 0.09}, "Ga": {"Vzz_1e21_V_per_m2": -1.14, "asymmetry": 0.34, "isotope": "69Ga", "quadrupole_coupling_size_MHz": 4.71, "highest_NQR_line_MHz": 2.4}, "Al": {"Vzz_1e21_V_per_m2": 0.55, "asymmetry": 0.67, "Vzz_axis": "at right angles to c", "isotope": "27Al", "quadrupole_coupling_size_MHz": 1.94, "highest_NQR_line_MHz": 0.542}}}, "ground_state": {"method": "r²SCAN", "program": "dft", "energy_above_hull_meV_per_atom": 53, "magnetic_order": "none"}, "notes_on_the_results": {"notes": ["By Löwdin's projections, Al's p orbital along the axis of Vzz holds 0.66 electrons, and the two across it 0.68 each on average. These counts move charge from anions to cations, so they compare only between sites with like neighbours, and to about 0.03 electron. In our tests an imbalance of under 0.2 electron followed the gradient poorly.", "At Ca and Ga, a coarser mesh of k-points may change the gradient by up to a quarter, or by 0.04 × 10²¹ V/m² where it is small."]}, "run_times": {"this_property": ["r²SCAN single point with electric field gradients (14 atoms, 704 k-points): 8 s on 16 vCPUs (AMD EPYC).", "r²SCAN single point with electric field gradients (14 atoms, 350 k-points): 16 s on 4 vCPUs (AMD EPYC).", "r²SCAN single point (14 atoms, 350 k-points): 34 s on 4 vCPUs (AMD EPYC).", "Together these used 5.5 vCPU-minutes."]}}